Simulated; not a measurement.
{"formula": "Li2O2", "space_group": "P6_3/mmc", "property": "relaxed structure and formation energy", "method": {"name": "r²SCAN", "program": "dft", "known_error": "On oxides and halides in our tests, it missed measured formation enthalpies by 0.07 eV per atom and volumes by 1% on average. Its competing phases and elements may have used one too. Put on one zero, their energies agreed within 0.13 meV per atom in nine of ten, but about one magnetic run in fifty ended in another state."}, "notes": ["A learned potential took the relaxation's first steps, and DFT finished it. No distortion of lower symmetry was looked for, except any that an order of spins or orbitals brings, so the crystal may be unstable against one.", "The hull is built from a list of measured and predicted phases of these elements, in the same method. Most of those were relaxed by a learned potential and then loosely by DFT, which in a few left the potential's cell as it was.", "A label such as Li1 counts that element's sites, in the structure's order.", "The formation energy is relative to bcc Li and O₂ molecules.", "The relaxed crystal is itself among the listed phases, one from the Materials Project.", "The gap in r²SCAN is typically 20 to 30% too narrow, by our tests."], "structure": {"cell": {"a": 3.112, "c": 7.595}, "sites": [["Li", "2a", 0, 0, 0], ["Li", "2c", "1/3", "2/3", 0.25], ["O", "4f", "1/3", "2/3", 0.6494]], "relaxed_in": "r²SCAN", "before_relaxation": {"source": "a calculated one from the Materials Project", "space_group": "P6_3/mmc", "cell": {"a": 3.103, "c": 7.57}, "sites": [["Li", "2a", 0, 0, 0], ["Li", "2c", "1/3", "2/3", 0.25], ["O", "4f", "1/3", "2/3", 0.6486]]}}, "values": {"formation_energy_eV_per_atom": -1.527, "energy_above_hull_meV_per_atom": 0, "cohesive_energy_eV_per_atom": 3.74, "band_gap_eV": 2.83, "gap_is_direct": true, "least_direct_gap_eV": 2.83, "density_g_per_cm3": 2.39, "volume_Å3_per_atom": 7.96, "magnetic_order": "none", "dimensions_of_bonding": 3, "is_polar": false, "nearest_neighbours_Å": {"O–O": 1.53, "Li–O": 1.95}, "neighbours": {"Li1": "6 O at 2.12 Å [LiO₆ octahedron, angles 86 to 94°]", "Li2": "6 O at 1.95 Å", "O": "1 O at 1.53 Å and 6 Li (3 at 1.95 and 3 at 2.12 Å)"}, "shortest_distances_of_other_pairs_Å": {"Li–Li": 2.61}, "lowest_mixture_of_other_formulas": [{"formula": "Li2O", "space_group": "Fm-3m", "share_of_atoms": 0.75, "formation_energy_eV_per_atom": -1.982, "structure_is_from": "the Materials Project"}, {"formula": "O2", "space_group": "C2/m", "share_of_atoms": 0.25, "formation_energy_eV_per_atom": -0.028, "structure_is_from": "the Materials Project"}], "energy_above_that_mixture_meV_per_atom": -34}, "measured": ["The measured enthalpy of formation is −1.643 eV per atom, at room temperature, taken here to be of the form with space group P6_3/mmc (quoted by Friedrich et al., arXiv:1811.08952, 2018).", "The measured highest Raman-active phonon that isn't an LO mode is 790 cm⁻¹, by Raman scattering (quoted by Tian et al., arXiv:1901.06784, 2019).", "The measured activation energy for migration of its Li atoms is 0.95 eV, an activation energy that may include making the defects, from 423 to 473 K, from the ionic conductivity, on a polycrystal (quoted by Dunst et al., Energy & Environmental Science, 2014).", "A measured enthalpy of formation is usually for about 298 K, and from the elements in their standard states. It includes zero-point motion and the heat that the compound and its elements take up from 0 K, which a calculated formation energy leaves out.", "Measured: density 2.3 g/cm³.", "Measured: density 2.36 g/cm³ (hexagonal).", "Measured: density 2.31 g/cm³ (hexagonal, 298 K).", "Measured: formation enthalpy -633.9 kJ/mol (hexagonal, 298 K).", "Measured: formation enthalpy -634.3 kJ/mol (298.15 K).", "Measured: optical gap 3.0 eV (powder, 295 K, UV/Vis diffuse reflectance).", "Measured: volume 8.37 Å³/atom (diffraction)."], "notes_on_the_results": {"notes": ["Through its 6 O, each Li shares edges with 12 Li, and corners with 6 Li (Li–O–Li 171°).", "Another structure of this formula, one built by analogy with a form of NaO, in space group P-62m, lies 14 meV per atom above the crystal.", "No moments survive from a start with parallel spins.", "The band gap is direct, at Γ. The valence bands are as high at a point near k = (0.1, 0, 0), to within 0.01 eV. Here k is in the reciprocal axes of the conventional cell."]}, "run_times": {"relaxation_and_ground_state": ["r²SCAN single point, 2 runs (8 atoms): 2 s (192 k-points, spin-polarised) and 4 s (720 k-points) on 4 vCPUs.", "r²SCAN relaxation (8 atoms, 192 k-points, 7 steps): 4 s on 4 vCPUs (AMD EPYC).", "r²SCAN single point with band energies, 2 runs (8 atoms, 192 k-points): 3 s (bands at 13 k-points) and 4 s (bands at 105 k-points) on 4 vCPUs.", "Together these used 68 vCPU-seconds."]}}